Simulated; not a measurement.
{"formula": "Sr2GaSbO6", "space_group": "I4/m", "property": "point defect", "of": {"defect": "Si on Ga's site"}, "method": {"name": "HSE06 supercell at one k-point, with the atoms held where r²SCAN left them after a search in PBEsol, and corrected for its size", "program": "VASP 6.6.1, with our DFT code for the band gap and the permittivities, and pydefect 0.10.1 for the correction", "known_error": "Twenty donors' levels were 0.13 eV from measured ones on average, but the eight deeper than 0.1 eV were 0.3 off and the worst 1.2."}, "notes": ["Charges from +1 to −1 were calculated, in a supercell of 60 atoms whose images lie 9.6 Å apart. There, at one mean-value k-point, away from Γ, VASP relaxed eight defect structures with PBEsol, and then, with r²SCAN, the best at each charge that the defect held. A relaxation stops, often at its first step in the second functional, once it is predicted to gain under 4 meV more in the first or 8 meV in the second, and that gain is counted. One that runs out of steps may have up to 50 meV left. The size correction (after Kumagai and Oba) uses a static permittivity of 17.3 to 17.6 by axis.", "Only the nearest neighbours are listed, so longer bonds may be left out.", "The remaining notes are on the crystal's structure and ground state.", "The gap in r²SCAN is typically 20 to 30% too narrow, by our tests."], "caution": "Some of these results are doubtful; see the notes after them.", "structure": {"cell": {"a": 5.535, "c": 7.961}, "sites": [["Sr", "4d", 0, 0.5, 0.25], ["Ga", "2a", 0, 0, 0], ["Sb", "2b", 0, 0, 0.5], ["O", "4e", 0, 0, 0.2513], ["O", "8h", 0.2151, 0.2847, 0]], "relaxed_in": "r²SCAN", "starting_structure": "a calculated one from the Materials Project"}, "values": {"host_band_gap_eV": 3.23, "stable_charges": [1, 0], "transition_levels": [{"charges": "+1/0", "above_valence_band_eV": 3.22, "below_conduction_band_eV": 0.01, "kind": "shallow donor"}]}, "ground_state": {"method": "r²SCAN", "program": "our DFT code", "energy_above_hull_meV_per_atom": 0, "magnetic_order": "none"}, "notes_on_the_results": {"notes": ["VASP then ran HSE06 on two of the defect's structures and on the perfect cell, with the atoms held. Those are the states that were stable in r²SCAN or might become so, and the hybrid hasn't tested any other charge. The valence-band top is the perfect cell's highest level, moved by r²SCAN's step from its k-point to the true top, and the gap of 3.2 eV is HSE06's by our DFT code. These values leave out spin–orbit coupling, which hardly changes the ground state's gap.", "As the Fermi level rises through the gap, the defect's charge goes from +1 to 0. (+1/0) is shallow: no deeper state of its electron was found, and a hydrogen-like model with a calculated band mass of 0.3 free-electron masses binds it by roughly 0.013 eV. No negative state was found to be stable in the gap.", "Counting from the valence-band top, the study from r²SCAN's energies, in the same gap, has (+1/0) shallow, about 0.013 eV from the conduction-band bottom by a hydrogen-like model.", "At a charge of +1, it has 6 O at 1.84 to 1.88 Å, where Ga had 6 O at 1.98 to 2.00 Å.", "At a charge of −1 the extra electrons spread widely from each of the search's usual starting structures that settled in PBEsol, whose conduction band lies too low. So three distorted starting structures were relaxed again at a k-point where that band lies 0.89 eV higher. None gave a settled structure with those electrons localised in the gap. A DX centre isn't ruled out.", "A shallow level's depth isn't the hybrid's own, since the model takes its mass and permittivity from the study in r²SCAN. HSE06 often makes so wide a gap too narrow, by a few tenths of an eV or, in the widest, by over 2 eV, so levels may lie further from one edge or both than is given, and one just inside the true gap may be missed."]}, "run_times": {"this_property": ["Our DFT code, HSE06 single point with band energies (10 atoms, 4×4×4 k-mesh, bands at 2 k-points): 12 s on 16 vCPUs (AMD EPYC).", "Our DFT code, r²SCAN single point with band energies (10 atoms, 6×6×6 k-mesh, bands at 4 k-points): 12 s on 4 vCPUs (Intel Xeon Platinum 8259CL).", "Our DFT code, r²SCAN DFPT Γ-point phonons, permittivity and Born charges with their ground state (10 atoms, 5×5×5 k-mesh, further k-points of its own for the field's response): 45 s on 4 vCPUs (AMD EPYC 9R45).", "pydefect, finite-size charge corrections, 8 runs: 2 to 4 s each on 4 vCPUs, summing to 23 s.", "Its runs, timed or not, include those on the perfect crystal, and the semilocal search for the defect's structures."]}}